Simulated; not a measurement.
{"property": "capture of carriers at a defect's level", "host": "rutile GeO₂", "formula": "GeO2", "space_group": "P4_2/mnm", "defect": "Co on a site of Ge", "symbol": "Co_Ge", "level": "(-1/-2)", "method": "Every value is calculated by DFT, and not measured, in our plane-wave PAW DFT code. Each is under its method's name: the screened hybrid HSE06; DD-r²SCAN, which is r²SCAN with a share of 1/ε∞ = 0.249 of unscreened exact exchange; the middle-range hybrid HISS; or plain r²SCAN, whose gap is too narrow. The cell has 144 sites, on r²SCAN's lattice, with one mean-value k-point and smooth cutoffs centred on 510 eV (HSE06 and HISS) and 540 eV (DD-r²SCAN and r²SCAN). Each charge's start came from a search of many sites, shapes and spins in r²SCAN and HSE06. HSE06 relaxed those starts. To find two states that a downhill path joins, one charge's structure is then given the other charge and relaxed. Each method relaxed both states at those spins, and followed each along the line through the minima, with closed shells kept unpolarised. Lower electronic states were searched for at both minima's structures, and not at the other points. The points take a looser SCF tolerance than the default, which moved a test's energy by under 0.2 meV. Where the carrier leaves its orbital on the defect, the difference of the two curves is extended as a straight line. Levels have Kumagai and Oba's correction (Phys. Rev. B 89, 195205), and count from that method's own band edges. The ions beyond the cell are added, as a second vibration that a point charge displaces, to the relaxation energies, Huang–Rhys factors, light, barriers and cross-sections. Cross-sections follow Alkauskas, Yan and Van de Walle (Phys. Rev. B 90, 075202), on each method's anharmonic curves. All take HSE06's electron–phonon coupling with the bands within 26 meV of the edge, uncorrected for the cell's charge, and a point charge's Sommerfeld factor at HSE06's harmonic mean mass. That analysis is by our own code. There is no spin–orbit coupling, dispersion term, vibrational entropy or narrowing of the gap by vibrations.", "lab_check": {"result": "This kind missed most of the marks that were set before it was compared with measurements. Only its levels passed. The figures are HSE06's, mostly for Si, Ge and GaN, and no gate oxide or silicon nitride was checked.", "levels": "Passed in HSE06 and DD-r²SCAN, and missed in the other two. 55 of 57 were found, and missed by 0.13 eV on average (10% of the gap), and by up to 0.67. DD-r²SCAN's missed by 0.13, HISS's by 0.18 and r²SCAN's by 0.28. Differences within a host missed by 0.14 eV, which is 90% of their mean size, though those over 0.2 eV had the right sign in 93% of pairs. The only three in oxides (Ga₂O₃ and ZnO) were all about 0.4 eV too shallow (34 to 71% of their depth). HSE06's gaps of GaN and AlN are 8% too narrow, and the other hybrids' 5 to 16% too wide. Oxides' gaps may be further off.", "relaxation_energies": "Missed. 20 were too large by 0.17 eV on average (53% of the measured mean), as an offset and not a factor, and the other hybrids' were larger still. In GaN about 0.07 eV of that comes from how the measured ones are defined. Changes within a host were good to 28%, and those over 0.1 eV had the right sign in 96% of pairs. Ten phonon energies were 37% too low, largely as they leave out the ions beyond the cell.", "light": "Missed. All 16 energies were too low, by 0.45 eV on average (17%; DD-r²SCAN's missed by 12% and HISS's by 11%) and by up to 1.3 in ZnO, though changes over 0.2 eV within a host all had the right sign. Ten widths in GaN were within 11% on average, but their order was unreliable.", "cross_sections": "Missed badly. 30 of 44 got a value. The 16 that release under three times their relaxation energy were off by a median factor of 10, and by up to 10⁵. The other 14 were off by a median factor of about 6,000, and by up to 10¹⁰ or more, nearly all too low, as were all 7 at attractive centres.", "barriers": "Missed. The cross-sections' own had a value for only 11, which missed by 0.02 eV on average, or as much as their size. Of the 16 classical barriers on the curves, 8 were under 0.1 eV, and the rest were 0.12 to 2.3 eV. So a high barrier or a small cross-section here doesn't show that the real capture is slow."}, "known_error": "A random sample, of 69 levels of 25 defects, was repeated in HSE06 in a cell about twice as large, at one k-point. In gaps over 2 eV the levels moved by 0.3% of the gap on average, the relaxation energies by 1.5% of their mean and the barriers by 5% of theirs. In narrower gaps those were 1.3%, 7% and 27%, the last mostly in a few cases. Cross-sections typically moved under twofold, but at worst by over 10⁵ (in Ge). By the later, fuller set of those repeats, about one in nine distances between the minima, and one in seven Huang–Rhys factors, moved by 10% or more. Searching 26 crossings in all coordinates changed their barriers by about 20% of their mean, and lowered 5 by over 0.1 eV. In a small cell, VASP's HSE06 repeated 172 sums of the two relaxation energies to 0.3% of their mean in the wider gaps, and to 0.5% in the narrower. In one more it ended in another electronic state, and was 55% higher. A barrier that rests on an extended curve is rough. Searching 47 defects again, with three times the random moves, found a state that was over 0.1 eV lower at 5 of their 154 stable charges (3%), all in oxides.", "definitions": "Q is the mass-weighted distance along the straight line from the higher charge's minimum (x = 0) to the lower's (x = 1). A charge's relaxation energy is its energy at the other's structure above its own minimum. Its phonon energy is from the cell's curvature along Q about that minimum, and its Huang–Rhys factor counts the phonons in its relaxation. A barrier on the curves is the least classical energy at which the two states meet, with the carrier at its band's edge. Tunnelling or a crossing off the line can make a real activation energy far lower, and a repulsive centre's field adds to it. Marcus's is (released − λ)²/4λ, for the mean relaxation energy λ, where the two are within twofold. A capture is inverted if it releases more than the final charge's relaxation energy. Light's energies are vertical ones, between the level and that band's edge. They're given where they lie in the gap and both charges keep the carrier on the defect, and don't show that it glows. A width is at half height, for a Gaussian. It takes one vibration along the line for all those in the cell, and so is narrower than they would give wherever soft and stiff ones both take part. A cross-section is for direct capture by many phonons alone, into one final structure, and is the coefficient over √(3kT/m), with the density-of-states mass. It leaves out capture through excited or hydrogen-like states, other vibrations, Auger capture and light, so a real one can be far larger. The carrier is taken to be in its band, though many oxides trap holes by themselves. A host's atom between the sites, with an empty site beside it, has sometimes just swung aside by about 1 Å, with its bonds whole. A small v is a vacancy.", "notes_with_values_in_HSE06_unless_they_name_another_method": ["Some of these results are doubtful; see the notes after them."], "band_gap_eV": {"HSE06": 3.77, "DD-r²SCAN": 5.0, "HISS": 5.04, "r²SCAN": 2.5}, "level_above_valence_band_eV": {"HSE06": 2.74, "DD-r²SCAN": 3.01, "HISS": 3.08, "r²SCAN": 2.29}, "distance_between_the_minima_u½Å": {"HSE06": 1.24, "DD-r²SCAN": 1.24, "HISS": 1.27, "r²SCAN": 1.15}, "longest_move_of_an_atom_Å": {"HSE06": 0.12, "DD-r²SCAN": 0.12, "HISS": 0.13, "r²SCAN": 0.11}, "part_of_each_relaxation_energy_from_ions_beyond_the_cell_eV": 0.32, "states": [{"charge": -1, "net_spin_μB": 2, "structure_in_HSE06": "One Co lies on a 6-fold site of Ge, with 6 O at 1.89 to 2.00 Å.", "relaxation_energy_eV": {"HSE06": 1.08, "DD-r²SCAN": 1.1, "HISS": 1.2, "r²SCAN": 0.93}, "phonon_energy_meV": {"HSE06": 68, "DD-r²SCAN": 67, "HISS": 71, "r²SCAN": 65}, "Huang_Rhys_factor": {"HSE06": 15.0, "DD-r²SCAN": 15.0, "HISS": 16.0, "r²SCAN": 13.0}}, {"charge": -2, "net_spin_μB": 3, "structure_in_HSE06": "One Co lies on a 6-fold site of Ge, with 6 O at 2.01 Å.", "relaxation_energy_eV": {"HSE06": 1.15, "DD-r²SCAN": 1.19, "HISS": 1.27, "r²SCAN": 0.98}, "phonon_energy_meV": {"HSE06": 65, "DD-r²SCAN": 67, "HISS": 68, "r²SCAN": 64}, "Huang_Rhys_factor": {"HSE06": 16.0, "DD-r²SCAN": 16.0, "HISS": 17.0, "r²SCAN": 14.0}}], "electron_capture": {"reaction": "Co_Ge(-1) + e⁻ → Co_Ge(-2)", "centre": "repulsive", "energy_released_eV": {"HSE06": 1.03, "DD-r²SCAN": 1.99, "HISS": 1.96, "r²SCAN": 0.22}, "barrier_on_the_curves_eV": {"HSE06": 0.0, "HISS": 0.09}, "Marcus's_barrier_eV": {"HSE06": 0.0, "DD-r²SCAN": 0.16, "HISS": 0.11, "r²SCAN": 0.14}, "emitted_light_eV": {"DD-r²SCAN": 0.81, "HISS": 0.69}, "absorbed_light_that_frees_the_carrier_eV": {"HSE06": 2.12, "DD-r²SCAN": 3.09, "HISS": 3.16, "r²SCAN": 1.15}, "doubts_on_the_cross_section": "The coupling along the line is very weak, as it is where symmetry forbids it, so other vibrations, or a band just past the edge, may carry the capture.", "direct_multiphonon_cross_section_at_300_K_cm²": {"HSE06": 1.5e-21, "DD-r²SCAN": 1.6e-22, "HISS": 3.2e-22, "r²SCAN": 1.1e-23}, "its_range_among_the_hybrids_in_decades": 1.0, "in_HSE06": {"coupling_eV_per_u½Å": 0.0002, "coupling_taken_at": "Co_Ge(-2)", "Sommerfeld_factor_at_300_K": 0.049, "coefficient_at_300_K_cm³_per_s": 3.3e-14, "cross_section_cm²": {"150 K": 6.9e-22, "450 K": 1.8e-21}, "its_activation_energy_near_300_K_eV": 0.02}}, "hole_capture": {"reaction": "Co_Ge(-2) + h⁺ → Co_Ge(-1)", "centre": "attractive", "energy_released_eV": {"HSE06": 2.74, "DD-r²SCAN": 3.01, "HISS": 3.08, "r²SCAN": 2.29}, "barrier_rests_on_an_extended_curve_in": "HSE06, DD-r²SCAN, HISS and r²SCAN", "Marcus's_barrier_eV": {"HSE06": 0.59, "DD-r²SCAN": 0.76, "HISS": 0.69, "r²SCAN": 0.46}, "emitted_light_eV": {"HSE06": 1.65, "DD-r²SCAN": 1.91, "HISS": 1.88, "r²SCAN": 1.35}, "its_width_at_0_K_eV": {"HSE06": 0.63, "DD-r²SCAN": 0.65, "HISS": 0.68, "r²SCAN": 0.59}, "absorbed_light_that_frees_the_carrier_eV": {"DD-r²SCAN": 4.19, "HISS": 4.35}, "doubts_on_the_cross_section": "The coupling along the line is very weak, as it is where symmetry forbids it, so other vibrations, or a band just past the edge, may carry the capture. An attractive centre often captures much faster through its hydrogen-like states.", "direct_multiphonon_cross_section_at_300_K_cm²": {"HSE06": "under 1e-24", "DD-r²SCAN": "under 1e-24", "HISS": "under 1e-24", "r²SCAN": "under 1e-24"}, "in_HSE06": {"coupling_eV_per_u½Å": 0.0, "coupling_taken_at": "Co_Ge(-1)", "Sommerfeld_factor_at_300_K": 28.0}}, "agreement_between_methods": {"the_level_lies": {"in the gap's upper half": "HSE06, DD-r²SCAN, HISS and r²SCAN"}, "the_lower_barrier_on_the_curves_is": {"the electron's": "HSE06, DD-r²SCAN, HISS and r²SCAN"}, "the_electron's_capture_is": {"not inverted": "HSE06 and r²SCAN", "inverted": "DD-r²SCAN and HISS"}, "the_hole's_capture_is": {"inverted": "HSE06, DD-r²SCAN, HISS and r²SCAN"}, "range_of_λ_among_the_hybrids_as_percent_of_its_mean": 10}, "atoms_in_HSE06": {"orbital_that_takes_the_carrier": "By Löwdin's projections at x = 0.5 and one k-point, which can make like atoms differ, it has 53% on Co1 (mostly d), 10% on O1 (mostly p), 10% on O2 (mostly p), 10% on O4 (mostly p) and 10% on O3 (mostly p), and 1% on the half of the atoms that is furthest from the defect.", "bonds_and_near_distances_that_change_most_Å_from_-1_to_-2": ["O2–Co1 1.893 → 2.009", "O1–Co1 1.893 → 2.009", "O3–Co1 1.893 → 2.009", "O4–Co1 1.893 → 2.009", "Ge2–O2 1.875 → 1.808", "Ge1–O1 1.875 → 1.808"], "columns": "atom | place at x = 0, in Å from the defect's middle | move to x = 1, in Å | moments at x = 0 and 1, in μB | Bader charges likewise", "nearest_atoms": ["Co1 | 0.00 0.00 0.00 | 0.00 0.00 0.00 | 1.82 2.67 | 1.70 1.44", "O1 | -0.86 0.86 -1.45 | -0.04 0.04 -0.11 | 0.00 0.04 | -1.25 -1.33", "O2 | 0.86 -0.86 1.45 | 0.04 -0.04 0.11 | 0.00 0.04 | -1.25 -1.33", "O3 | 0.86 -0.86 -1.45 | 0.04 -0.04 -0.10 | 0.00 0.04 | -1.25 -1.33", "O4 | -0.86 0.86 1.45 | -0.04 0.04 0.10 | 0.00 0.04 | -1.25 -1.33", "O5 | -1.42 -1.42 0.00 | -0.01 -0.01 0.00 | 0.07 0.04 | -1.29 -1.30", "O6 | 1.42 1.42 0.00 | 0.01 0.01 0.00 | 0.07 0.04 | -1.29 -1.30", "Ge1 | -2.18 2.18 -1.43 | 0.01 -0.01 -0.02 | 0.00 0.00 | 2.63 2.63", "Ge2 | 2.18 -2.18 1.43 | -0.01 0.01 0.02 | 0.00 0.00 | 2.63 2.63"]}, "curves_in_HSE06": {"columns": "x | Q in u½Å | the cell's energy in eV above its own minimum, of Co_Ge(-1) | of Co_Ge(-2). Brackets mark a point that the curve leaves out, as one charge's electrons are changing their state there or before it, and a dash one that wasn't obtained.", "points": ["-1.62 | -2.01 | 2.620 | –", "-1.22 | -1.51 | 1.417 | –", "-0.82 | -1.02 | 0.615 | (2.650)", "-0.41 | -0.51 | 0.150 | 1.693", "0.00 | 0.00 | 0.000 | 0.829", "0.25 | 0.31 | 0.052 | 0.460", "0.50 | 0.62 | 0.203 | 0.202", "0.75 | 0.93 | 0.439 | 0.050", "1.00 | 1.24 | 0.761 | 0.000", "1.42 | 1.76 | 1.462 | 0.134", "1.89 | 2.34 | (2.439) | 0.590", "2.38 | 2.95 | – | 1.389", "2.91 | 3.61 | – | 2.588"]}, "host_crystal": {"primitive_cell_Å": ["0.0000 0.0000 2.8701", "4.4116 0.0000 0.0000", "0.0000 4.4116 0.0000"], "supercell_matrix": [[3, 0, 2], [-3, 2, 0], [-3, 0, 2]], "nearest_image_Å": 12.3, "means_over_directions_in_r²SCAN": {"optical_permittivity": 4.02, "static_permittivity": 13.1, "mean_longitudinal_optical_phonon_meV": 91}, "masses_of_one_band_and_valley_in_HSE06": {"electron": {"density_of_states": 0.27, "harmonic_mean": 0.27}, "hole": {"density_of_states": 1.3, "harmonic_mean": 1.3}}}, "notes_on_the_results": {"notes_with_values_in_HSE06_unless_they_name_another_method": ["This Co_Ge(-1) lies 0.32 eV above the lowest that was found at that charge, which has a net spin of 0 μB against this one's 2. The level between the two charges' lowest states is at 3.06 eV from the valence band's edge.", "At its own structure Co_Ge(-1) has a lower electronic state than the one whose values are given: by 0.24 eV in HSE06 (net spin 0 μB), 0.34 eV in DD-r²SCAN (net spin 0 μB), 0.24 eV in HISS (net spin 0 μB) and 0.51 eV in r²SCAN (net spin 0 μB).", "At the other charge's structure Co_Ge(-1) has a lower electronic state than the one whose values are given: by 0.43 eV in HSE06 (net spin 4 μB), 0.64 eV in DD-r²SCAN (net spin 4 μB), 0.44 eV in HISS (net spin 4 μB) and 0.47 eV in r²SCAN (net spin 0 μB).", "One carrier changes the net spin by only 1 μB, so no single capture joins the two charges' lowest states."]}, "run_times": ["HSE06 relaxation and search for lower electronic states in our DFT code, 4 runs (144 atoms): 35 to 77 s each on one H100.", "HSE06 in our DFT code: both charges' relaxations, the points of both curves, and the searches for lower electronic states (144 atoms): 289 s on one H100.", "HSE06 relaxation of the perfect supercell, and band edges in the primitive cell, in our DFT code (144 atoms): 15 s on one H100.", "HSE06 electron–phonon couplings with the band edges in our DFT code (144 atoms): 180 s on one H100.", "DD-r²SCAN in our DFT code: both charges' relaxations, the points of both curves, and the searches for lower electronic states (144 atoms): 430 s on one H100.", "DD-r²SCAN relaxation of the perfect supercell, and band edges in the primitive cell, in our DFT code (144 atoms): 16 s on one H100.", "HISS in our DFT code: both charges' relaxations, the points of both curves, and the searches for lower electronic states (144 atoms): 417 s on one H100.", "HISS relaxation of the perfect supercell, and band edges in the primitive cell, in our DFT code (144 atoms): 26 s on one H100.", "r²SCAN in our DFT code: both charges' relaxations, the points of both curves, and the searches for lower electronic states (144 atoms): 1,678 s on 32 vCPUs (AMD EPYC 9755).", "r²SCAN relaxation of the perfect supercell, and band edges in the primitive cell, in our DFT code (144 atoms): 33 s on 32 vCPUs (Intel Xeon)."]}